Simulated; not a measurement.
{"formula": "Sc2Ag2Ga3", "space_group": "Cmcm", "property": "Bader charges", "method": {"name": "r²SCAN, with Bader's analysis of the density", "program": "our DFT code", "known_error": "In our tests on over 100 crystals, our DFT code's and VASP's mean charges of an element differed by 0.01 e in the median, and by about 0.3 e at most, in perchlorates, where our DFT code's match a calculation with all the electrons."}, "notes": ["Sites are numbered by element in the order of the structure's list, and are given only where an element's atoms differ by 0.05 e or more.", "A Bader charge is not an oxidation state: in a salt it's usually smaller, and in an alloy it also counts how the atoms share the space.", "Our own script averages the atoms' charges, and gives any maximum of the density on a bond between two like atoms of a non-metal or metalloid to those atoms.", "Electrons between the atoms, as in an electride, count as an atom's unless the density has a maximum there."], "structure": {"cell": {"a": 3.937, "b": 18.387, "c": 7.21}, "sites": [["Sc", "4c", 0, 0.0537, 0.25], ["Sc", "4c", 0, 0.8486, 0.25], ["Ag", "8f", 0, 0.3155, 0.5536], ["Ga", "4c", 0, 0.2318, 0.25], ["Ga", "8f", 0, 0.4434, 0.079]], "relaxed_in": "r²SCAN", "starting_structure": "a calculated one from the Alexandria database"}, "values": {"mean_charges_e": {"Sc": 1.56, "Ag": -0.65, "Ga": -0.6}, "charges_of_unlike_sites_e": {"Ga1": -0.13, "Ga2": -0.84}, "mean_basin_volumes_Å3": {"Sc": 12.7, "Ag": 21.5, "Ga": 20.7}}, "ground_state": {"method": "r²SCAN", "program": "our DFT code", "energy_above_hull_meV_per_atom": 86, "magnetic_order": "none"}, "run_times": {"this_property": ["Our DFT code, r²SCAN single point with Bader charges (14 atoms, 360 k-points): 24 s on 16 vCPUs (Intel Xeon)."]}}